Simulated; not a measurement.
{"formula": "Na2MnGe2Se6", "space_group": "I4/mcm", "property": "each d shell's own U and V, and the gap and moments with them", "method": {"name": "linear response for U and V, starting from the crystal as relaxed in r²SCAN+rVV10", "program": "dft", "settings": {"element": "Mn"}, "run_in": "PBEsol+U+V", "as_run": ["The DFT code calculated U and V by linear response in PBEsol, in the ground state's magnetic order and with no atom moved, and repeated that until they were self-consistent."], "by_quantity": ["band gap, spin moment of Mn: PBEsol with its own U and V"], "in_general": "U, the repulsion within a d shell, and V, that with the ligands' p shells, come from their occupations' response to shifted levels, self-consistently in PBEsol, on the ground state's structure and magnetic order. A U belongs to its functional and orbitals, here the 2+ ions'. Gaps missed measured ones by 0.7 eV on average. A 3d oxide's valence top can be falsely O p, as in LiCoO₂. The DFT code calculates the states, their responses and each U and V. Our own scripts take means, gaps and orbitals' shares from its outputs, and the middle of any V that it gives only as a range.", "caveats": ["U and V are calculated, but the orbitals on which they act were chosen here partly for giving gaps nearer to some measured ones, perhaps including this crystal's."]}, "notes": ["The DFT code calculated U and V by linear response in PBEsol, in the ground state's magnetic order and with no atom moved, and repeated that until they were self-consistent."], "values": {"mean_U_by_linear_response_in_eV": 5.74, "mean_V_to_the_ligands_by_linear_response_in_eV": 0.36, "band_gap_by_PBEsol+U+V_in_eV": 1.54, "largest_moment_of_an_atom_by_PBEsol+U+V_in_μB": 4.43, "d_share_of_the_valence-band_top_by_PBEsol+U+V_in_%": 4}, "structure": {"cell": {"a": 7.745, "c": 18.98}, "sites": [["Na", "8f", 0, 0, 0.1116], ["Mn", "4b", 0, 0.5, 0.25], ["Ge", "8g", 0, 0.5, 0.0848], ["Se", "8h", 0.1639, 0.6639, 0], ["Se", "16l", 0.1712, 0.6712, 0.3411]], "relaxed_in": "r²SCAN+rVV10", "starting_structure": "a measured one from the Crystallography Open Database"}, "notes_on_the_results": {"notes": ["U: Mn 5.74 eV. V: Mn–Se 0.36 eV at 2.55 Å.", "Raising the d levels of one Mn atom drives electrons out of its shell at 0.0710 per eV with the potential held, and at 0.0507 once the other electrons have responded. U is roughly the difference of those two rates' reciprocals.", "Occupations of the natural d orbitals, out of 1: Mn, 5.19 electrons, majority 0.99 × 5 and minority 0.08 × 2, 0.04, 0.02 × 2.", "Band gap: U and V give 1.54 eV, the same U alone gives 1.54 eV, and plain PBEsol gives 1.07 eV.", "Moments within atomic spheres, with U and V, with the same U alone and with neither, in turn: Mn 4.43, 4.45 and 4.11 μB.", "Within 0.3 eV of the k-mesh's band edges, the valence band is 92% Se p and 4% Mn d, and the conduction band 51% Se p and 48% other orbitals. Here d is counted on the 2+ ions' orbitals, and the other orbitals are all the rest, such as s bands and the other cations' empty shells."]}, "run_times": {"this_calculation": ["PBEsol+U+V self-consistent Hubbard parameters by DFPT with ground states and bands (44 atoms, 4 k-points, 4-point q-mesh, spin-polarised): 22 min on 60 vCPUs (Intel Xeon)."]}}